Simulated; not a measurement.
{"formula": "Ir4InSn6", "space_group": "I-42m", "property": "relaxed structure and formation energy", "method": {"name": "r²SCAN", "program": "our DFT code", "known_error": "On alloys and other crystals with few anions or none in our tests, it missed measured formation enthalpies by 0.05 eV per atom and volumes by 1.5% on average. Its competing phases and elements may have used any of our builds. Put on one zero, their energies agreed within 0.13 meV per atom in nine of ten, but about one magnetic run in fifty ended in another state."}, "notes": ["A learned potential took the relaxation's first steps, and DFT finished it. No distortion of lower symmetry was looked for, except any that an order of spins or orbitals brings, so the crystal may be unstable against one.", "The values with spin–orbit coupling rest on a further run, with no atom moved. All the others leave it out. In our tests on six compounds, our DFT code and VASP differed by 0.01 eV per atom on average in the coupling's effect on the formation energy.", "The hull is built from a list of measured and predicted phases of these elements, in the same method. Most of those were relaxed by a learned potential and then loosely by DFT, which in a few left the potential's cell as it was.", "In our tests the cohesive energies of 22 transition metals missed by 0.4 eV per atom on average, and a compound carries its elements' errors in proportion.", "The states at the Fermi level are averaged over about 0.1 eV.", "A label such as Sn1 counts that element's sites, in the structure's order.", "The formation energy is relative to fcc Ir, tetragonal In and grey Sn.", "Our list of phases has no other structure of this formula, so none was compared.", "r²SCAN puts grey tin, the reference for Sn, about 0.1 eV per atom too far below white tin, the metal (against the real difference in Mehl et al., arXiv:2010.07168). So a metal's formation energy can be about 0.1 eV too high for each Sn atom, as our fit to measured intermetallics also finds, with a wide scatter. That changes its energy above the hull only where elemental Sn is a competing phase."], "structure": {"cell": {"a": 6.956, "c": 9.723}, "sites": [["Ir", "8i", 0.1907, 0.1907, 0.4231], ["In", "2a", 0, 0, 0], ["Sn", "4c", 0, 0.5, 0], ["Sn", "8i", 0.1559, 0.1559, 0.7056]], "relaxed_in": "r²SCAN", "before_relaxation": {"source": "a calculated one from the Alexandria database", "space_group": "I-42m", "cell": {"a": 7.035, "c": 9.771}, "sites": [["Ir", "8i", 0.182, 0.182, 0.4224], ["In", "2a", 0, 0, 0], ["Sn", "4c", 0, 0.5, 0], ["Sn", "8i", 0.1604, 0.1604, 0.7087]]}}, "values": {"formation_energy_eV_per_atom": -0.222, "energy_above_hull_meV_per_atom": 80, "cohesive_energy_eV_per_atom": 4.81, "band_gap_eV": 0.0, "states_at_fermi_level_per_eV_per_atom": 0.28, "unenhanced_sommerfeld_coefficient_mJ_per_K2_per_mol_of_atoms": 0.66, "density_g_per_cm3": 11.27, "volume_Å3_per_atom": 21.38, "magnetic_order": "none", "formation_energy_with_spin_orbit_eV_per_atom": -0.2, "band_gap_with_spin_orbit_eV": 0.0, "states_at_fermi_level_with_spin_orbit_per_eV_per_atom": 0.3, "dimensions_of_bonding": 3, "is_polar": false, "nearest_neighbours_Å": {"Ir–Sn": 2.6, "Ir–In": 3.13}, "neighbours": {"Ir": "6 Sn at 2.60 to 2.77 Å, 2 Ir at 3.05 Å and 1 In at 3.13 Å", "In": "4 Ir at 3.13 Å and 8 Sn (4 at 3.25 and 4 at 3.48 Å)", "Sn1": "4 Ir at 2.64 Å, 4 Sn at 3.30 Å and 2 In at 3.48 Å", "Sn2": "4 Ir (1 at 2.60, 2 at 2.73 and 1 at 2.77 Å), 3 Sn (1 at 3.07 and 2 at 3.30 Å) and 1 In at 3.25 Å"}, "lowest_mixture_of_other_formulas": [{"formula": "IrSn2", "space_group": "Fm-3m", "share_of_atoms": 0.455, "formation_energy_eV_per_atom": -0.298, "structure_is_from": "the Materials Project"}, {"formula": "Ir3In3Sn4", "space_group": "Im-3m", "share_of_atoms": 0.303, "formation_energy_eV_per_atom": -0.346, "structure_is_from": "our own calculations"}, {"formula": "IrSn", "space_group": "P6_3/mmc", "share_of_atoms": 0.242, "formation_energy_eV_per_atom": -0.253, "structure_is_from": "the Materials Project"}], "energy_above_that_mixture_meV_per_atom": 80}, "notes_on_the_results": {"notes": ["No lower state came from starting with parallel spins."]}, "run_times": {"relaxation_and_ground_state": ["The learned potential PET-MAD, first guess at the structure, which DFT may not use (11 atoms): 9 s on 4 vCPUs (AMD EPYC).", "Our DFT code, r²SCAN single point, 5 runs (11 atoms): from 10 s (5×5×5 k-mesh, light settings) to 31 s (7×7×7 k-mesh) on 4 vCPUs (Intel Xeon), summing to 1.8 min.", "Our DFT code, r²SCAN relaxation (11 atoms, 192 k-points, 5 steps): 13 s on 16 vCPUs (AMD EPYC).", "Our DFT code, r²SCAN single point with band energies (11 atoms, 192 k-points, bands at 106 k-points): 12 s on 16 vCPUs (AMD EPYC).", "Our DFT code, r²SCAN single point with density of states (11 atoms, 75 k-points, 600-point k-mesh for the density of states): 25 s on 4 vCPUs (Intel Xeon).", "Our DFT code, r²SCAN+SOC single point with density of states (11 atoms, 75 k-points, 600-point k-mesh for the density of states): 29 s on 16 vCPUs (AMD EPYC).", "Together these used 24 vCPU-minutes."]}}